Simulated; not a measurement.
{"formula": "ZnWO4", "space_group": "P2/c", "property": "point defect", "of": {"defect": "Li on Zn's site"}, "method": {"name": "r²SCAN supercell at one k-point, searched from several starting structures in PBEsol, corrected for its size, and set against HSE06's band edges", "program": "VASP 6.6.1, with our DFT code for the band edges and the permittivity, and pydefect 0.10.1 for the correction", "known_error": "Twenty-four acceptors' levels were 0.26 eV from measured ones on average, and mostly too deep, and localised holes were up to 0.8 eV too deep; formation energies were 0.5 eV off for Schottky and Frenkel pairs, nearly all in halides, and a like calculation of neutral oxygen vacancies was 0.8 eV off."}, "notes": ["Charges from +1 to −1 were calculated, in a supercell of 96 atoms whose images lie 11.0 Å apart. There, at one mean-value k-point, away from Γ, VASP relaxed eight defect structures with PBEsol, and then, with r²SCAN, the best at each charge that the defect held. A relaxation stops, often at its first step in the second functional, once it is predicted to gain under 4 meV more in the first or 8 meV in the second, and that gain is counted. One that runs out of steps may have up to 50 meV left. The size correction (after Kumagai and Oba) uses a static permittivity of 14 to 22 by axis.", "This Li has no valence electron left to give once the defect's charge is −1, so at +1 the further holes are on the host's atoms, some of which may have formed a new bond. Only the nearest neighbours are listed, so longer bonds may be left out. In such a compound of W, HSE06's gap may be too wide as well as too narrow, and the levels' depths err with it. The edges' error also passes into the formation energies of charged states, and of those with a shallow or localised carrier.", "The remaining notes are on the crystal's structure and ground state.", "In a wide-gap oxide of Ti, V, Nb, Ta, Mo or W, the gap in r²SCAN is typically 0 to 15% below the measured edge of absorption, by our tests."], "caution": "Some of these results are doubtful; see the notes after them.", "structure": {"cell": {"a": 4.675, "b": 5.725, "c": 4.912, "beta": 90.56}, "sites": [["Zn", "2e", 0, 0.1795, 0.25], ["W", "2f", 0.5, 0.683, 0.25], ["O", "4g", 0.2438, 0.124, 0.5969], ["O", "4g", 0.2832, 0.394, 0.0635]], "relaxed_in": "r²SCAN", "starting_structure": "a measured one from the Crystallography Open Database"}, "values": {"host_band_gap_eV": 4.39, "stable_charges": [1, 0, -1], "transition_levels": [{"charges": "+1/0", "above_valence_band_eV": null, "below_conduction_band_eV": null}, {"charges": "0/-1", "above_valence_band_eV": 0.65, "below_conduction_band_eV": 3.73, "kind": "hole localised at the defect"}], "formation_energy_with_fermi_level_at_valence_band_top_eV": {"+1": 1.93, "0": 1.93, "-1": 2.59}, "formation_energy_with_fermi_level_in_mid_gap_eV": 0.39, "growth_for_these_energies": {"favours_the_defect": "most", "chemical_potentials_from_elements_at_0_K_eV": {"Li": -3.32, "Zn": -2.49}, "in_equilibrium_with": ["O₂ gas at 1000 K and 1 bar", "solid WO₃ from the Materials Project", "solid Li₂ZnW₂O₈ from OQMD"]}, "unpaired_electrons": {"+1": 0, "0": 1, "-1": 0}, "capture_of_a_carrier": {"charge_before": 0, "captures": "electron", "zero_phonon_line_eV": 3.73, "relaxation_energy_eV": 1.18, "mean_phonon_energy_meV": 58, "huang_rhys_factor": 20.4, "classical_barrier_to_nonradiative_capture_eV": 1.37, "emission_peak_if_radiative_eV": 2.55, "emission_width_at_300_K_eV": 0.69}}, "ground_state": {"method": "r²SCAN", "program": "our DFT code", "energy_above_hull_meV_per_atom": 0, "magnetic_order": "none"}, "notes_on_the_results": {"notes": ["Aligned by the mean electrostatic potential, HSE06's valence-band top lies 0.80 eV below r²SCAN's, and its conduction-band bottom 0.41 eV above r²SCAN's, whose gap is 3.18 eV with the supercell's settings. These values leave out spin–orbit coupling, which hardly changes the ground state's gap. Unless it is said below, a deep level stays put while those edges move, so its depth changes by that edge's shift.", "The level (+1/0) isn't settled, since if the localised hole comes out too deep, it comes out too near the valence band. The crossing (+1/−1) doesn't depend on that, and lies 0.33 eV above the valence-band top. At the level (0/−1) the hole is localised on a single O (one with 1 Li and 2 W neighbours). Its energy is taken from the orbital that it empties, in the distorted cell with that orbital filled, since r²SCAN would spread it out, and moves with the valence-band top from r²SCAN to HSE06.", "At a charge of −1, it has 6 O at 2.08 to 2.22 Å, where Zn had 6 O at 2.03 to 2.21 Å. At a charge of +1, it has 6 O at 2.04 to 2.22 Å, where Zn had 6 O at 2.03 to 2.21 Å, and one O atom has moved 1.1 Å off its site. At a charge of 0 the defect has the localised hole. 69% of its orbital is on one O, with 13% in all on two more O nearby. The first O's 2 bonds to W, of 1.86 to 2.11 Å, lengthen by between 0.09 and 0.18 Å, and its bond to Li, of 2.08 Å, lengthens by 0.05 Å.", "At a charge of 0 the defect can capture an electron from the conduction-band bottom, which frees 3.73 eV. The atoms then move, by 2.8 amu^½ Å in mass-weighted distance, and give 1.18 eV to phonons, so the emission peaks at 2.55 eV. Of that relaxation, 0.28 eV is the correction for the cell's size, mostly for the ions' polarisation beyond it. The motion and its forces are only those within the cell. By the forces that set off that motion, the phonons' mean energy is 58 meV, and so the Huang–Rhys factor is 20. That makes the band 0.62 eV wide at half its height in the cold, and 0.69 eV at 300 K. The two states' parabolas cross 1.4 eV up, which is the classical barrier to capture without light. Any error in HSE06's gap passes into these energies. Stiff modes rule the phonons' mean energy, so the Huang–Rhys factor is a lower bound. In our tests in GaN, this method's emission peaks were 0.15 to 0.9 eV too low.", "By this method a hole also traps itself in the perfect crystal, by 0.41 eV, so no more than the rest of its depth binds it to the defect.", "These numbers aren't settled, and are only for information. Counted from the valence-band top, the runs put the level (+1/0) at 0.00 eV.", "O₂ is taken as no richer than at 1000 K and 1 bar, and all else is at 0 K. With the Fermi level less than 1.80 eV below the conduction-band bottom its energy is below zero, so it would form until it had pushed the Fermi level back.", "The remaining notes are on the crystal's structure and ground state.", "Learned potentials relaxed some other structures of this formula and put them higher, and DFT didn't calculate them, so one may still be lower."]}, "run_times": {"this_property": ["Our DFT code, r²SCAN single point (12 atoms, 72 k-points): 9 s on 4 vCPUs (Intel Xeon Platinum 8259CL).", "Our DFT code, HSE06 single point with band energies (12 atoms, 48 k-points, bands at 5 k-points): 36 s on 16 vCPUs (AMD EPYC).", "Our DFT code, r²SCAN single point with band energies (12 atoms, 160 k-points, bands at 4 k-points): 10 s on 4 vCPUs (Intel Xeon 6975P-C).", "Our DFT code, r²SCAN DFPT Γ-point phonons, permittivity and Born charges with their ground state (12 atoms, 72 k-points, further k-points of its own for the field's response): 55 s on 4 vCPUs (Intel Xeon 6975P-C).", "pydefect, finite-size charge corrections, 13 runs: 2 to 3 s each on 4 vCPUs, summing to 34 s.", "Its runs, timed or not, include those on the perfect crystal, and any on an element, but not those behind its hull of competing phases."]}}